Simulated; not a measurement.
{"formula": "AgInTeSe", "space_group": "Cc", "property": "point defect", "of": {"defect": "Te on Se's site"}, "method": {"name": "DD-RSH-CAM supercell at one k-point, with the atoms held where r²SCAN+rVV10 left them after a search in PBEsol, and corrected for its size", "program": "VASP 6.6.1, with our DFT code for the band gap and the permittivities, and pydefect 0.10.1 for the correction"}, "notes": ["Those differ slightly, which adds to the error of any difference between the runs, and can by itself fail a check.", "An electron that might trap itself beside it wasn't sought. Only the nearest neighbours are listed, so longer bonds may be left out.", "The remaining notes are on the crystal's structure and ground state.", "r²SCAN+rVV10 puts Cu's and Ag's filled d levels too high, so such a compound's gap is typically 0.6 to 1.1 eV too narrow, and can close.", "With spin–orbit coupling a gap in r²SCAN+rVV10 is usually too narrow, so it needn't be nearer the real one than the gap without."], "caution": "Some of these results are doubtful; see the notes after them.", "structure": {"cell": {"a": 8.888, "b": 8.899, "c": 7.527, "beta": 125.23}, "sites": [["Ag", "4a", 0, 0.1396, 0], ["In", "4a", 0.0198, 0.383, 0.4984], ["Te", "4a", 0.135, 0.1214, 0.7482], ["Se", "4a", 0.1362, 0.3796, 0.2495]], "relaxed_in": "r²SCAN+rVV10", "starting_structure": "a calculated one from the Open Quantum Materials Database"}, "values": {"host_band_gap_eV": 1.22, "stable_charges": [0], "transition_levels": []}, "ground_state": {"method": "r²SCAN+rVV10", "program": "our DFT code", "energy_above_hull_meV_per_atom": 7, "magnetic_order": "none"}, "notes_on_the_results": {"notes": ["Charges from +2 to −2 were calculated, in a supercell of 48 atoms whose images lie 11.7 Å apart. There, at one mean-value k-point, away from Γ, VASP relaxed 13 defect structures with PBEsol, and then, with r²SCAN+rVV10, the best at each charge that the defect held. A relaxation stops, often at its first step in the second functional, once it is predicted to gain under 4 meV more in the first or 8 meV in the second, and that gain is counted. One that runs out of steps may have up to 50 meV left. The size correction (after Kumagai and Oba) uses a static permittivity of 10.3 to 11.2 by axis, from our DFT code's perturbation theory with r²SCAN. That functional gives this crystal a direct gap of only 0.48 eV, so the permittivity is a rough one, from a coarse k-mesh that avoids the points of high symmetry.", "VASP then ran DD-RSH-CAM on one of the defect's structures and on the perfect cell, with the atoms held. Those are the states that were stable in r²SCAN or might become so, and the hybrid hasn't tested any other charge. The valence-band top is the perfect cell's highest level, moved by r²SCAN's step from its k-point to the true top, and the gap of 1.2 eV is DD-RSH-CAM's by our DFT code. These values leave out spin–orbit coupling, which narrows the ground state's gap by 0.10 eV. DD-RSH-CAM's share of exact exchange falls from 100% at short range to 11% at long range, which is the inverse of the crystal's electronic permittivity, and is half way between at 0.4 Å.", "The defect is neutral at every Fermi level, with no level found in the gap. No positive state was found to be stable in the gap. No negative state was found to be stable in the gap.", "Counting from the valence-band top, the study from r²SCAN+rVV10's energies, in HSE06's gap of 0.9 eV, has no level in the gap.", "At a charge of 0, it has 2 Ag at 2.74 Å and 2 In at 2.77 Å, where Se had 2 In at 2.61 Å and 2 Ag at 2.64 Å."], "on_the_method": {"known_error": "This sort of defect wasn't checked systematically, but donors' levels deeper than 0.1 eV were 0.4 eV from measured ones on average, and anion vacancies' 0.2 eV."}}, "run_times": {"this_property": ["Our DFT code, r²SCAN DFPT permittivity and Born charges with their ground state (8 atoms, 180 k-points, further k-points of its own for the field's response): 4.6 min on 16 vCPUs (AMD EPYC).", "Our DFT code, RPA@r²SCAN dielectric matrix at one q-point with its ground state (8 atoms, 2 k-points, 1,014 empty bands, 150 eV screening cutoff): 20 s on 16 vCPUs (Intel Xeon).", "Our DFT code, DD-RSH-CAM single point (8 atoms, 75 k-points): 2.1 min on 16 vCPUs (AMD EPYC).", "Our DFT code, DD-RSH-CAM's screened stand-in single point with band energies (8 atoms, 75 k-points, bands at 1 k-point): 3.1 min on 16 vCPUs (AMD EPYC).", "Our DFT code, r²SCAN single point, 2 runs (8 atoms): 12 s (36 k-points) and 30 s (180 k-points) on 4 vCPUs (AMD EPYC).", "Our DFT code, r²SCAN single point with band energies (8 atoms, 100 k-points, bands at 146 k-points): 18 s on 16 vCPUs (AMD EPYC).", "Our DFT code, r²SCAN single point with band energies (8 atoms, 100 k-points, bands at 5 k-points): 19 s on 4 vCPUs (AMD EPYC).", "Our DFT code, HSE06 single point with band energies (8 atoms, 75 k-points, bands at 1 k-point): 2.7 min on 16 vCPUs (AMD EPYC).", "Our DFT code, HSE06 single point (8 atoms, 75 k-points): 2.3 min on 16 vCPUs (AMD EPYC).", "Our DFT code, r²SCAN single point with band energies (8 atoms, 75 k-points, bands at 4 k-points): 14 s on 4 vCPUs (AMD EPYC).", "Our DFT code, r²SCAN DFPT permittivity and Born charges with their ground state (8 atoms, 32 k-points): 2.3 min on 16 vCPUs (AMD EPYC).", "Our DFT code, r²SCAN DFPT Γ-point phonons with their ground state (8 atoms, 32 k-points): 12 min on 16 vCPUs (AMD EPYC).", "pydefect, finite-size charge corrections, 11 runs: 2 s each on 4 vCPUs (AMD EPYC), summing to 22 s.", "Its runs, timed or not, include those on the perfect crystal, and the semilocal search for the defect's structures."]}}